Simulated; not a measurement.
{"property": "core-level binding energies and their shifts (XPS)", "surface": "TiN(111), with a full layer of O in the places of the next N, and H on one O in three", "species": "C4F6 (hexafluorobutadiene), after a reaction on the surface. It is split into C4HF5 (with H from the slab, with no bond to the surface) and HF (with H from the slab, with no bond to the surface). Within the adsorbate 1 C–F bond opened. Within the slab 2 O–H bonds opened.", "structure_from": "r²SCAN+rVV10 in our DFT code relaxed it, after a search with a learned potential. That search was for the whole adsorbate and met this product on the way, so other products may lie lower, and the barrier to it wasn't calculated. In that functional it lies at -2.59 eV from the clean slab and the free adsorbate.", "series": ["Core levels of the products of the adsorption of the fluorocarbons on TiN(111), with a full layer of O in the places of the next N, and H on one O in three, changing the carbon frame", "Core levels of the products of the adsorption of C4F6 on the metals, nitrides and oxides that meet in selective deposition, changing the surface", "Core levels of the products of the adsorption of C4F6 on TiN(111), changing how the surface is ended"], "slab": "The slab was cut from the bulk crystal, with 7 atomic layers, of which 4 are Ti. The lowest 3 are held at the bulk's places. A held layer of O covers its back. Here its cell has 48 Ti, 36 N, 24 O, 4 H, 6 F and 4 C in all, on 0.93 nm², which makes 1.08 of the added species per nm². The full, ordered layer is an idealised ending.", "definition": "A binding energy is the energy that takes one electron out of that atom's core shell, with the other electrons relaxed and the nuclei held, as in the main line of an X-ray photoelectron spectrum (XPS). It counts from the Fermi level. For a shift from a gas, the clean face's work function is added. A shift is this line less the other, so that a positive one is a higher binding energy. Its initial-state part is the change in the depth of the shell's Kohn–Sham level without a hole, and its final-state part is the rest, which is negative where the hole is better screened. Satellites, multiplets and vibrations are left out.", "method": "Plane-wave PAW DFT in VASP 6.6.1, in r²SCAN, RPBE and PBEsol, all on that one structure, with a cutoff of 450 eV, real-space projectors, Gaussian smearing of 0.15 eV, a shifted 3×3 mesh, and the Coulomb kernel cut off across the vacuum. The PAW files are Ti_sv, N_GW, O, H, F and C. Each energy is the difference of two self-consistent total energies, with and without the hole (ΔSCF). The hole is spherical and has no spin, and the rest of the core is frozen. The runs have no spin. The electron goes to the Fermi level. Our own classical correction, for a charge and its mirror image with the calculated dipole, takes out the repulsion of the hole's periodic images. Charges are Bader's, from critic2, and count the hole's own. They're only a rough guide to a shift, since a hole makes its atom's basin swell, and the border between two atoms of one element moves easily. So a species' gain of Bader electrons overstates what the hole draws from the slab, most of all where its atom is bonded to the surface. A bond here is a distance within about 0.4 Å of the sum of two covalent radii.", "scale": "The calculation gives only differences, so each functional is made to match one measured line of each element, which no shift depends on: F 1s at 694.31 eV in HF gas (as given by Beach, 1985); C 1s at 290.84 eV in CH4 gas (as given by Wang and Chong, 2025); O 1s at 539.9 eV in H2O gas (as given by Ozaki et al., 2016); N 1s at 405.52 eV in NH3 gas (as given by Jana and Herbert, 2023); Ti 2p3/2 at 453.8 eV from the Fermi level in titanium (as given by the X-Ray Data Booklet).", "known_errors": "Our lab check was on faces of metals, clean and with atoms or small molecules. r²SCAN missed 19 measured shifts of the substrate's own top atoms by 0.07 eV on average, or 20% of their mean size (RPBE by 0.06 eV and PBEsol by 0.06 eV), and by 0.1 at most, and had the right sign in 15 of the 15 of 0.2 eV or more. It missed 34 binding energies by 0.20 eV on average, or 0.05% (RPBE by 0.26 eV and PBEsol by 0.27 eV), and by 0.7 at most. In a change of those from one species or surface to another it missed by 0.29 eV, or 23% of the changes' mean size. That met our own marks. It had no case like this one, with such a species on this sort of substrate, so these values' errors may be larger. The scale of Ti is set in a metallic crystal, and carries over to other materials less well. On such scales r²SCAN's binding energies of gases were off from measurements by -0.1 to +0.1 eV for Sn, -1.2 to -0.3 eV for Ti, -1.1 to -0.3 eV for Cr, +0.3 to +0.4 eV for Fe and +0.2 to +0.9 eV for Co (at most 0.3%), and no other element was tested. A distance between such a line and another element's has that error too, and shifts between like compounds should be surer. On the molecules by which we chose the PAW files, r²SCAN's shifts differed on average from those of all-electron PySCF, whose whole core relaxes, by 0.03 eV for F (3%; 8 molecules; 0.01 eV in the final-state part alone), 0.05 eV for C (1%; 10 molecules; 0.03 eV in the final-state part alone), 0.03 eV for O (2%; 8 molecules; 0.05 eV in the final-state part alone), 0.04 eV for N (1%; 8 molecules; 0.02 eV in the final-state part alone) and 0.09 eV for Ti (3%; 3 molecules; 0.10 eV in the final-state part alone). In tests on Al, Cu or Ru, a line moved by 0.02 eV on average and 0.07 at most with the holes twice as far apart, at the same coverage (6 holes, in PBEsol); by 0.01 eV on average and 0.02 at most with a finer k-mesh (6 holes, in PBEsol); by 0.04 eV on average and 0.14 at most with a cutoff of 600 eV and exact projectors (6 holes, in r²SCAN). At the top of a tall species the holes' distance moved one by 0.11 eV. No thicker slab of a metal was tested. No shift of a surface species from a free molecule was checked against measurements, and such a one also has the error of the face's vacuum level. The lines are for this coverage, and include the field of the species in the other cells. In three PBEsol tests outside metals, a quarter of the coverage moved a line by 0.14 to 0.37 eV, or 14 to 27% of the species' change to the vacuum level. A line also depends on its structure: bonds 0.02 Å shorter moved one molecule's Hf 4f by 0.22 eV.", "substrate": {"about": "Its own lines are of a hole in a supercell of 128 atoms of the bulk crystal, at the slab's calculated lattice. The scales' crystals have lattices of their own, so even a pure metal's line can differ a little from the one that sets its scale.", "binding_energy_eV": {"Ti 2p3/2": {"r²SCAN": 454.73, "RPBE": 454.75, "PBEsol": 454.76}, "N 1s": {"r²SCAN": 397.22, "RPBE": 397.22, "PBEsol": 397.43}}, "clean_face's_work_function_eV": {"r²SCAN": 3.48, "RPBE": 3.35, "PBEsol": 3.56}, "work_function_with_the_species_in_r²SCAN_eV": 5.53}, "lines": [{"line": "F 1s", "atom": "F1", "which_is": "F in C4HF5 (which has no bond to the surface), bonded to C", "atoms_like_it_with_itself": 1, "bond_lengths_ang": {"C": [1.34]}, "height_over_the_clean_face's_outermost_heavy_atom_ang": 4.5, "doubt": "The hole draws much of an electron from the slab, although its species has no bond to the surface. That state may be weak in a spectrum, whose main line would then lie higher.", "binding_energy_eV": {"r²SCAN": 687.35, "RPBE": 687.26, "PBEsol": 687.23}, "shifts": [{"from": "free C4F6's F bonded to C (the mean of 2 such atoms, at 693.71 eV in r²SCAN)", "eV": {"r²SCAN": -2.88, "RPBE": -2.91, "PBEsol": -2.91}, "initial-state_part_in_r²SCAN_eV": -2.08, "final-state_part_in_r²SCAN_eV": -0.8}], "in_r²SCAN": {"bader_charge_without_and_with_the_hole_e": [-0.65, 0.02], "species'_gain_of_bader_electrons_with_the_hole": 0.46, "correction_for_the_hole's_images_already_included_eV": -0.43}}, {"line": "F 1s", "atom": "F2", "which_is": "F in C4HF5 (which has no bond to the surface), bonded to C", "atoms_like_it_with_itself": 4, "bond_lengths_ang": {"C": [1.32]}, "height_over_the_clean_face's_outermost_heavy_atom_ang": 2.4, "binding_energy_eV": {"r²SCAN": 687.65, "RPBE": 687.6, "PBEsol": 687.56}, "shifts": [{"from": "free C4F6's F bonded to C (the mean of 4 such atoms, at 694.78 eV in r²SCAN)", "eV": {"r²SCAN": -3.64, "RPBE": -3.62, "PBEsol": -3.64}, "initial-state_part_in_r²SCAN_eV": -2.26, "final-state_part_in_r²SCAN_eV": -1.38}], "in_r²SCAN": {"bader_charge_without_and_with_the_hole_e": [-0.67, 0.06], "species'_gain_of_bader_electrons_with_the_hole": 0.31, "range_of_the_like_atoms'_initial-state_shifts_from_this_one_eV": [-0.04, 0.52], "correction_for_the_hole's_images_already_included_eV": -0.24}}, {"line": "C 1s", "atom": "C3", "which_is": "C in C4HF5 (which has no bond to the surface), bonded to 2 F and C", "atoms_like_it_with_itself": 2, "bond_lengths_ang": {"F": [1.31, 1.34], "C": [1.33]}, "height_over_the_clean_face's_outermost_heavy_atom_ang": 3.3, "doubt": "The hole draws much of an electron from the slab, although its species has no bond to the surface. That state may be weak in a spectrum, whose main line would then lie higher.", "binding_energy_eV": {"r²SCAN": 288.62, "RPBE": 288.41, "PBEsol": 288.49}, "shifts": [{"from": "free C4F6's C bonded to 2 F and C", "eV": {"r²SCAN": -3.99, "RPBE": -3.96, "PBEsol": -3.92}, "initial-state_part_in_r²SCAN_eV": -2.34, "final-state_part_in_r²SCAN_eV": -1.65}], "in_r²SCAN": {"bader_charge_without_and_with_the_hole_e": [1.01, 0.23], "species'_gain_of_bader_electrons_with_the_hole": 0.59, "range_of_the_like_atoms'_initial-state_shifts_from_this_one_eV": [0.0, 0.18], "correction_for_the_hole's_images_already_included_eV": -0.16}}, {"line": "F 1s", "atom": "F4", "which_is": "F in HF (which has no bond to the surface), bonded to H", "atoms_like_it_with_itself": 1, "bond_lengths_ang": {"H": [0.94]}, "hydrogen_bonds": ["donated to O, 1.67 Å from the H"], "height_over_the_clean_face's_outermost_heavy_atom_ang": 2.4, "binding_energy_eV": {"r²SCAN": 685.41, "RPBE": 685.4, "PBEsol": 685.26}, "shifts": [{"from": "free C4F6's F bonded to C (the mean of 4 such atoms, at 694.78 eV in r²SCAN)", "eV": {"r²SCAN": -5.89, "RPBE": -5.82, "PBEsol": -5.95}, "initial-state_part_in_r²SCAN_eV": -4.92, "final-state_part_in_r²SCAN_eV": -0.97}], "in_r²SCAN": {"bader_charge_without_and_with_the_hole_e": [-0.84, -0.06], "species'_gain_of_bader_electrons_with_the_hole": 0.19, "correction_for_the_hole's_images_already_included_eV": -0.26}}, {"line": "C 1s", "atom": "C5", "which_is": "C in C4HF5 (which has no bond to the surface), bonded to 2 C and F", "atoms_like_it_with_itself": 1, "bond_lengths_ang": {"C": [1.33, 1.43], "F": [1.34]}, "height_over_the_clean_face's_outermost_heavy_atom_ang": 3.5, "doubt": "The hole draws much of an electron from the slab, although its species has no bond to the surface. That state may be weak in a spectrum, whose main line would then lie higher.", "binding_energy_eV": {"r²SCAN": 287.36, "RPBE": 287.16, "PBEsol": 287.23}, "shifts": [{"from": "free C4F6's C bonded to 2 C and F", "eV": {"r²SCAN": -3.32, "RPBE": -3.34, "PBEsol": -3.31}, "initial-state_part_in_r²SCAN_eV": -1.92, "final-state_part_in_r²SCAN_eV": -1.4}], "in_r²SCAN": {"bader_charge_without_and_with_the_hole_e": [0.8, -0.49], "species'_gain_of_bader_electrons_with_the_hole": 0.57, "correction_for_the_hole's_images_already_included_eV": -0.19}}, {"line": "C 1s", "atom": "C6", "which_is": "C in C4HF5 (which has no bond to the surface), bonded to H and 2 C", "atoms_like_it_with_itself": 1, "bond_lengths_ang": {"H": [1.08], "C": [1.33, 1.43]}, "height_over_the_clean_face's_outermost_heavy_atom_ang": 2.9, "doubt": "The hole draws much of an electron from the slab, although its species has no bond to the surface. That state may be weak in a spectrum, whose main line would then lie higher.", "binding_energy_eV": {"r²SCAN": 285.0, "RPBE": 284.89, "PBEsol": 284.91}, "shifts": [{"from": "free C4F6's C bonded to 2 C and F", "eV": {"r²SCAN": -5.68, "RPBE": -5.61, "PBEsol": -5.63}, "initial-state_part_in_r²SCAN_eV": -4.2, "final-state_part_in_r²SCAN_eV": -1.48}], "in_r²SCAN": {"bader_charge_without_and_with_the_hole_e": [0.34, -1.2], "species'_gain_of_bader_electrons_with_the_hole": 0.49, "correction_for_the_hole's_images_already_included_eV": -0.19}}, {"line": "O 1s", "atom": "O7", "which_is": "surface O bonded to 3 Ti", "atoms_like_it_with_itself": 2, "bond_lengths_ang": {"Ti": [1.98, 1.99, 1.99]}, "hydrogen_bonds": ["accepted from F, 1.67 Å from the H"], "height_over_the_clean_face's_outermost_heavy_atom_ang": -0.1, "binding_energy_eV": {"r²SCAN": 530.21, "RPBE": 530.08, "PBEsol": 530.29}, "in_r²SCAN": {"bader_charge_without_and_with_the_hole_e": [-1.23, -0.81], "correction_for_the_hole's_images_already_included_eV": 0.0}}], "agreement_of_the_functionals": {"shifts_whose_sign_they_agree_on": 6, "shifts_whose_sign_they_disagree_on": 0, "their_mean_span": "0.06 eV, or 1% of the shifts' mean size"}, "clean_face's_top_atoms'_binding_energies_in_r²SCAN_eV": ["O bonded to H and 3 Ti, 0.0 Å deep: 532.67", "O bonded to 3 Ti, 0.1 Å deep: 530.14"], "structure": {"about": "In Å, with z along the outward normal. The atoms with lines are numbered, and the rest of the species and the slab's nearest atoms follow.", "cell_ang": [[10.347, 0.0, 0.0], [-5.174, 8.961, 0.0], [0.0, 0.0, 24.0]], "atoms": ["F1 0.00 0.00 0.00", "F2 2.50 -2.54 -2.14", "C3 0.72 1.79 -1.20", "F4 -1.44 -1.27 -2.08", "C5 0.80 0.48 -0.96", "C6 1.68 -0.42 -1.64", "O7 -1.76 -0.79 -4.61", "H 2.41 -0.01 -2.32", "H -1.60 -1.05 -2.98", "F -0.08 2.63 -0.59", "F 1.48 2.41 -2.11", "C 1.67 -1.74 -1.50", "F 0.87 -2.45 -0.74", "Ti -3.49 -0.77 -5.58", "Ti -0.88 -2.29 -5.58", "Ti -0.89 0.73 -5.57", "H 0.86 3.63 -3.54", "O 3.41 -0.78 -4.63", "N -2.62 -2.27 -6.82", "N -2.62 0.70 -6.81", "N -0.03 -0.78 -6.81", "O 0.82 3.70 -4.51", "O 0.82 0.71 -4.63", "O 3.42 -3.77 -4.63", "O -1.76 -3.77 -4.63", "O 0.82 -2.27 -4.63", "O -4.35 -2.28 -4.63", "O -1.76 2.20 -4.62", "O -4.36 0.71 -4.62", "O 3.41 2.20 -4.63", "Ti 1.68 -0.77 -5.56", "Ti -1.77 -0.78 -8.04", "H -4.35 3.71 -3.53", "Ti -3.45 -3.70 -5.62", "Ti -3.45 2.15 -5.63", "Ti 1.72 2.15 -5.64"]}, "run_times": ["the ground state of a slab in VASP, in PBEsol and then RPBE and then r²SCAN (122 atoms): 3,390 s on 16 vCPUs (AMD EPYC).", "a core hole of a slab in VASP, in PBEsol and then RPBE and then r²SCAN, 7 runs (122 atoms): 2,237 to 4,983 s each on 16 vCPUs (AMD EPYC, Intel Xeon)."]}